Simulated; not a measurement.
{"formula": "Zr2CoH5", "space_group": "P4/ncc", "property": "magnetic ground state among collinear orders", "method": {"name": "r²SCAN", "program": "dft", "known_error": "On metals of V to Ni other than oxides and halides in our tests, it told rightly whether a magnet has a net moment or is an antiferromagnet in 82 of 96, made strong magnets' net moments 14% too large on average, and gave moments to 13 of 22 that have no magnetic order. Its competing phases and elements may have used one too. Put on one zero, their energies agreed within 0.13 meV per atom in nine of ten, but about one magnetic run in fifty ended in another state."}, "notes": ["The moments are spins alone, and a site's is that within a sphere whose radius is about 0.4 of its atom's shortest bond.", "Moments that are too large can reverse the polarisation's sign, as they do in iron.", "In our tests r²SCAN made most magnetic metals' net moments too large, a few by over half. A weak moment can be several times too large, and even a large one may not be real."], "caution": "Some of these results are doubtful; see the notes after them.", "structure": {"origin_choice": 2, "cell": {"a": 6.859, "c": 5.701}, "sites": [["Zr", "8f", 0.0885, 0.9115, 0.25], ["Co", "4c", 0.25, 0.25, 0.014], ["H", "4b", 0.75, 0.25, 0], ["H", "16g", 0.0347, 0.1641, 0.0699]], "relaxed_in": "r²SCAN", "starting_structure": "a measured one, of the deuterated compound, from the Crystallography Open Database"}, "values": {"magnetic_order": "ferromagnetic", "kind_of_order_is_decided_in_this_method": true, "net_moment_μB_per_formula_unit": 1.26, "magnetisation_T": 0.22, "site_moments_μB": {"Co": 1.06}, "spin_polarisation_at_fermi_level_percent": -10, "list_of_orders": [{"order": "parallel spins", "energy_meV_per_magnetic_atom": 0}, {"order": "spins opposed in none of the Co–Co pairs at 2.85 Å, 1/4 at 4.85 Å and half at 6.86 Å", "energy_meV_per_magnetic_atom": 22}, {"order": "spins opposed in none of the Co–Co pairs at 2.85 Å, half at 4.85 Å and all at 6.86 Å", "energy_meV_per_magnetic_atom": 28}, {"order": "spins opposed in none of the Co–Co pairs at 2.85 Å, half at 4.85 Å and half at 6.86 Å", "energy_meV_per_magnetic_atom": 34}, {"order": "spins opposed in all of the Co–Co pairs at 2.85 Å, none at 4.85 Å and none at 6.86 Å", "energy_meV_per_magnetic_atom": 90}]}, "ground_state": {"method": "r²SCAN", "program": "dft", "energy_above_hull_meV_per_atom": 43}, "notes_on_the_results": {"notes": ["By their coarse meshes of k-points, the list's energies can be several meV off.", "The polarisation is averaged over about 0.1 eV, and is negative since it favours the minority spin.", "This is the lowest state found from 14 collinear starts. The list's distances and energies, per Co, are from rougher runs with fewer k-points, on the structure relaxed from parallel spins. With the full k-points, and relaxed only where that promised a gain, the best other state of short period lies 26 meV per Co higher. An order that turns over less often, as with two layers up and two down, lies closer to parallel spins, at +22 meV per Co in the rougher runs, but isn't counted as the best other state. The list leaves out further states, from +42 up."]}}